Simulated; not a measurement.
{"series": "On HfF₄(100) with one added HfF₄ unit, one Hf atom takes one Cl after another", "what_changes": "their number", "about": "These values are gathered from the members' own records, and the series may have further members that aren't given here. A pair of members is compared in the methods that have both. The methods disagree on it if two put it in opposite orders, each by more than any stated margin, and it's otherwise too close to tell if one is within that margin. Signs are counted likewise. A percentage is null where the mean size is within the margin. Agreement between methods doesn't show that they're right.", "quantities": [{"quantity": "the energy to take up the last ligand from its acid, in eV", "methods_and_checks": ["A model of a step in thermal atomic layer etching. Materials and reagents are varied systematically, so this pair needn't be a known or workable etch. Each value is the energy of its equation's right side less the left, so a large positive one is a very unfavourable step. What isn't in square brackets is a gas. Each gas is the one written molecule, though some would condense or form dimers, as those of Al and Ga do strongly. Plane-wave PAW DFT, with no zero-point terms. Learned potentials proposed the structures, r²SCAN+rVV10 converged them, and any other method is a single point on those. RPBE has no dispersion term, so can put a state that dispersion binds, as it does a large adsorbed molecule, far too high. This sort missed our check against the temperatures at which chlorosilanes and TiCl₄ begin to etch fluoride powders, which tests only an order. Over 17 cases, the energy of an atom's whole removal from one flat face in r²SCAN+rVV10 put 28 of 38 like pairs (74%) in the measured order, where the mark was 75% and chance gives 50%. Those cases rest on seven slabs, and no other ligand or sort of surface was tested. With two or more ligands on the atom, one search alone can miss a far lower form. "], "members": [{"member": "1", "note": "[surface] + HCl → [Hf with 1 Cl] + HF. It starts from a rebuilt surface, 0.09 eV below the prepared one in r²SCAN+rVV10, in which the Hf atom has 6 F as neighbours. HSE06-D3(BJ), rev-vdW-DF2 and above all RPBE put the prepared surface below the rebuilt one, which shifts their values wherever only one side is rebuilt.", "r²SCAN+rVV10": 0.23, "HSE06-D3(BJ)": 0.14, "rev-vdW-DF2": 0.25, "ωB97M-V": 0.22}, {"member": "2", "note": "[Hf with 1 Cl] + HCl → [Hf with 2 Cl] + HF. It starts from a rebuilt surface, 0.09 eV below the prepared one in r²SCAN+rVV10, in which the Hf atom has 6 F as neighbours. HSE06-D3(BJ), rev-vdW-DF2 and above all RPBE put the prepared surface below the rebuilt one, which shifts their values wherever only one side is rebuilt. With 2 Cl, 1 of the surface's own F has gone to a new site, and that state's energy includes this, on which the methods can differ much.", "r²SCAN+rVV10": 0.39}, {"member": "3", "note": "[Hf with 2 Cl] + HCl → [Hf with 3 Cl] + HF. It starts from a rebuilt surface, 0.09 eV below the prepared one in r²SCAN+rVV10, in which the Hf atom has 6 F as neighbours. HSE06-D3(BJ), rev-vdW-DF2 and above all RPBE put the prepared surface below the rebuilt one, which shifts their values wherever only one side is rebuilt. With 2 Cl, 1 of the surface's own F has gone to a new site, and that state's energy includes this, on which the methods can differ much.", "r²SCAN+rVV10": 0.31, "HSE06-D3(BJ)": 0.02, "rev-vdW-DF2": 0.15, "RPBE": -0.18, "ωB97M-V": 0.32}, {"member": "4", "note": "[Hf with 3 Cl] + HCl → [Hf with 4 Cl] + HF. It starts from a rebuilt surface, 0.09 eV below the prepared one in r²SCAN+rVV10, in which the Hf atom has 6 F as neighbours. HSE06-D3(BJ), rev-vdW-DF2 and above all RPBE put the prepared surface below the rebuilt one, which shifts their values wherever only one side is rebuilt. With 4 Cl, the Hf atom has moved 2.0 Å from its place in the rebuilt surface. With 4 Cl, a ligand is mainly bonded to a neighbouring Hf atom.", "r²SCAN+rVV10": 0.42, "HSE06-D3(BJ)": 0.28, "rev-vdW-DF2": 0.34, "RPBE": 0.38}]}, {"quantity": "the energy for the atom to leave with its ligands, in eV", "methods_and_checks": ["A model of a step in thermal atomic layer etching. Materials and reagents are varied systematically, so this pair needn't be a known or workable etch. Each value is the energy of its equation's right side less the left, so a large positive one is a very unfavourable step. What isn't in square brackets is a gas. Each gas is the one written molecule, though some would condense or form dimers, as those of Al and Ga do strongly. Plane-wave PAW DFT, with no zero-point terms. Learned potentials proposed the structures, r²SCAN+rVV10 converged them, and any other method is a single point on those. RPBE has no dispersion term, so can put a state that dispersion binds, as it does a large adsorbed molecule, far too high. This sort missed our check against the temperatures at which chlorosilanes and TiCl₄ begin to etch fluoride powders, which tests only an order. Over 17 cases, the energy of an atom's whole removal from one flat face in r²SCAN+rVV10 put 28 of 38 like pairs (74%) in the measured order, where the mark was 75% and chance gives 50%. Those cases rest on seven slabs, and no other ligand or sort of surface was tested. With two or more ligands on the atom, one search alone can miss a far lower form. "], "members": [{"member": "1", "note": "[Hf with 1 Cl] → [vacancy] + HfF₃Cl. It starts from a rebuilt surface, 0.09 eV below the prepared one in r²SCAN+rVV10, in which the Hf atom has 6 F as neighbours. HSE06-D3(BJ), rev-vdW-DF2 and above all RPBE put the prepared surface below the rebuilt one, which shifts their values wherever only one side is rebuilt.", "r²SCAN+rVV10": 2.16, "HSE06-D3(BJ)": 1.58, "rev-vdW-DF2": 1.23, "ωB97M-V": 2.22}, {"member": "2", "note": "[Hf with 2 Cl] → [vacancy] + HfF₂Cl₂. It starts from a rebuilt surface, 0.09 eV below the prepared one in r²SCAN+rVV10, in which the Hf atom has 6 F as neighbours. HSE06-D3(BJ), rev-vdW-DF2 and above all RPBE put the prepared surface below the rebuilt one, which shifts their values wherever only one side is rebuilt. With 2 Cl, 1 of the surface's own F has gone to a new site, and that state's energy includes this, on which the methods can differ much.", "r²SCAN+rVV10": 1.96, "HSE06-D3(BJ)": 1.47, "rev-vdW-DF2": 1.15, "RPBE": -0.9, "ωB97M-V": 2.05}, {"member": "3", "note": "[Hf with 3 Cl] → [vacancy] + HfFCl₃. It starts from a rebuilt surface, 0.09 eV below the prepared one in r²SCAN+rVV10, in which the Hf atom has 6 F as neighbours. HSE06-D3(BJ), rev-vdW-DF2 and above all RPBE put the prepared surface below the rebuilt one, which shifts their values wherever only one side is rebuilt.", "r²SCAN+rVV10": 1.85, "HSE06-D3(BJ)": 1.57, "rev-vdW-DF2": 1.21, "RPBE": -0.49, "ωB97M-V": 1.93}, {"member": "4", "note": "[Hf with 4 Cl] → [vacancy] + HfCl₄. It starts from a rebuilt surface, 0.09 eV below the prepared one in r²SCAN+rVV10, in which the Hf atom has 6 F as neighbours. HSE06-D3(BJ), rev-vdW-DF2 and above all RPBE put the prepared surface below the rebuilt one, which shifts their values wherever only one side is rebuilt. With 4 Cl, the Hf atom has moved 2.0 Å from its place in the rebuilt surface. With 4 Cl, a ligand is mainly bonded to a neighbouring Hf atom.", "r²SCAN+rVV10": 1.63, "HSE06-D3(BJ)": 1.41, "rev-vdW-DF2": 1.08, "RPBE": -0.63, "ωB97M-V": 1.77}]}, {"quantity": "the energy of the whole removal from this site, in eV", "methods_and_checks": ["A model of a step in thermal atomic layer etching. Materials and reagents are varied systematically, so this pair needn't be a known or workable etch. Each value is the energy of its equation's right side less the left, so a large positive one is a very unfavourable step. What isn't in square brackets is a gas. Each gas is the one written molecule, though some would condense or form dimers, as those of Al and Ga do strongly. Plane-wave PAW DFT, with no zero-point terms. Learned potentials proposed the structures, r²SCAN+rVV10 converged them, and any other method is a single point on those. RPBE has no dispersion term, so can put a state that dispersion binds, as it does a large adsorbed molecule, far too high. This sort missed our check against the temperatures at which chlorosilanes and TiCl₄ begin to etch fluoride powders, which tests only an order. Over 17 cases, the energy of an atom's whole removal from one flat face in r²SCAN+rVV10 put 28 of 38 like pairs (74%) in the measured order, where the mark was 75% and chance gives 50%. Those cases rest on seven slabs, and no other ligand or sort of surface was tested. With two or more ligands on the atom, one search alone can miss a far lower form. "], "members": [{"member": "1", "note": "[surface] + HCl → [vacancy] + HfF₃Cl + HF. It starts from a rebuilt surface, 0.09 eV below the prepared one in r²SCAN+rVV10, in which the Hf atom has 6 F as neighbours. HSE06-D3(BJ), rev-vdW-DF2 and above all RPBE put the prepared surface below the rebuilt one, which shifts their values wherever only one side is rebuilt.", "r²SCAN+rVV10": 2.39, "rev-vdW-DF2": 1.47, "ωB97M-V": 2.44}, {"member": "2", "note": "[surface] + 2 HCl → [vacancy] + HfF₂Cl₂ + 2 HF. It starts from a rebuilt surface, 0.09 eV below the prepared one in r²SCAN+rVV10, in which the Hf atom has 6 F as neighbours. HSE06-D3(BJ), rev-vdW-DF2 and above all RPBE put the prepared surface below the rebuilt one, which shifts their values wherever only one side is rebuilt.", "r²SCAN+rVV10": 2.58, "HSE06-D3(BJ)": 1.85, "rev-vdW-DF2": 1.68, "ωB97M-V": 2.63}, {"member": "3", "note": "[surface] + 3 HCl → [vacancy] + HfFCl₃ + 3 HF. It starts from a rebuilt surface, 0.09 eV below the prepared one in r²SCAN+rVV10, in which the Hf atom has 6 F as neighbours. HSE06-D3(BJ), rev-vdW-DF2 and above all RPBE put the prepared surface below the rebuilt one, which shifts their values wherever only one side is rebuilt.", "r²SCAN+rVV10": 2.77, "HSE06-D3(BJ)": 1.98, "rev-vdW-DF2": 1.9, "ωB97M-V": 2.82}, {"member": "4", "note": "[surface] + 4 HCl → [vacancy] + HfCl₄ + 4 HF. It starts from a rebuilt surface, 0.09 eV below the prepared one in r²SCAN+rVV10, in which the Hf atom has 6 F as neighbours. HSE06-D3(BJ), rev-vdW-DF2 and above all RPBE put the prepared surface below the rebuilt one, which shifts their values wherever only one side is rebuilt.", "r²SCAN+rVV10": 2.97, "HSE06-D3(BJ)": 2.1, "rev-vdW-DF2": 2.1, "ωB97M-V": 3.02}]}, {"quantity": "the energy of the whole removal from the bulk crystal, in eV", "methods_and_checks": ["A model of a step in thermal atomic layer etching. Materials and reagents are varied systematically, so this pair needn't be a known or workable etch. Each value is the energy of its equation's right side less the left, so a large positive one is a very unfavourable step. What isn't in square brackets is a gas. Each gas is the one written molecule, though some would condense or form dimers, as those of Al and Ga do strongly. Plane-wave PAW DFT, with no zero-point terms. Learned potentials proposed the structures, r²SCAN+rVV10 converged them, and any other method is a single point on those. RPBE has no dispersion term, so can put a state that dispersion binds, as it does a large adsorbed molecule, far too high. This sort missed our check against the temperatures at which chlorosilanes and TiCl₄ begin to etch fluoride powders, which tests only an order. Over 17 cases, the energy of an atom's whole removal from one flat face in r²SCAN+rVV10 put 28 of 38 like pairs (74%) in the measured order, where the mark was 75% and chance gives 50%. Those cases rest on seven slabs, and no other ligand or sort of surface was tested. With two or more ligands on the atom, one search alone can miss a far lower form. "], "members": [{"member": "1", "note": "[Hf's share of the crystal] + HCl → HfF₃Cl + HF.", "r²SCAN+rVV10": 2.91, "HSE06-D3(BJ)": 2.5, "rev-vdW-DF2": 2.18, "RPBE": 0.69, "ωB97M-V": 2.95}, {"member": "2", "note": "[Hf's share of the crystal] + 2 HCl → HfF₂Cl₂ + 2 HF.", "r²SCAN+rVV10": 3.09, "HSE06-D3(BJ)": 2.63, "rev-vdW-DF2": 2.39, "RPBE": 0.91, "ωB97M-V": 3.14}, {"member": "3", "note": "[Hf's share of the crystal] + 3 HCl → HfFCl₃ + 3 HF.", "r²SCAN+rVV10": 3.29, "HSE06-D3(BJ)": 2.75, "rev-vdW-DF2": 2.61, "RPBE": 1.14, "ωB97M-V": 3.33}, {"member": "4", "note": "[Hf's share of the crystal] + 4 HCl → HfCl₄ + 4 HF.", "r²SCAN+rVV10": 3.49, "HSE06-D3(BJ)": 2.87, "rev-vdW-DF2": 2.81, "RPBE": 1.38, "ωB97M-V": 3.53}], "agreement": {"margin": 0.03, "all methods but RPBE": {"on_each_member's_sign": {"agree": 4, "disagree": 0}, "on_each_pair's_order": {"agree": 6, "disagree": 0}}, "all methods": {"on_each_member's_sign": {"agree": 4, "disagree": 0}, "on_each_pair's_order": {"agree": 6, "disagree": 0}}, "HSE06-D3(BJ) against r²SCAN+rVV10": {"on_each_member's_sign": {"agree": 4, "disagree": 0}, "on_each_pair's_order": {"agree": 6, "disagree": 0}, "mean_difference": -0.508, "mean_absolute_difference_as_percent_of_the_mean_size": 15.9, "mean_absolute_difference_in_changes_between_members_as_percent_of_their_mean_size": 36.6}, "rev-vdW-DF2 against r²SCAN+rVV10": {"on_each_member's_sign": {"agree": 4, "disagree": 0}, "on_each_pair's_order": {"agree": 6, "disagree": 0}, "mean_difference": -0.698, "mean_absolute_difference_as_percent_of_the_mean_size": 21.8, "mean_absolute_difference_in_changes_between_members_as_percent_of_their_mean_size": 8.8}, "ωB97M-V against r²SCAN+rVV10": {"on_each_member's_sign": {"agree": 4, "disagree": 0}, "on_each_pair's_order": {"agree": 6, "disagree": 0}, "mean_difference": 0.0425, "mean_absolute_difference_as_percent_of_the_mean_size": 1.3, "mean_absolute_difference_in_changes_between_members_as_percent_of_their_mean_size": 1.5}, "RPBE against r²SCAN+rVV10": {"on_each_member's_sign": {"agree": 4, "disagree": 0}, "on_each_pair's_order": {"agree": 6, "disagree": 0}, "mean_difference": -2.17, "mean_absolute_difference_as_percent_of_the_mean_size": 67.8, "mean_absolute_difference_in_changes_between_members_as_percent_of_their_mean_size": 18.6}}}, {"quantity": "the energy to take up the last ligand from another reagent, in eV", "methods_and_checks": ["A model of a step in thermal atomic layer etching. Materials and reagents are varied systematically, so this pair needn't be a known or workable etch. Each value is the energy of its equation's right side less the left, so a large positive one is a very unfavourable step. What isn't in square brackets is a gas. Each gas is the one written molecule, though some would condense or form dimers, as those of Al and Ga do strongly. Plane-wave PAW DFT, with no zero-point terms. Learned potentials proposed the structures, r²SCAN+rVV10 converged them, and any other method is a single point on those. RPBE has no dispersion term, so can put a state that dispersion binds, as it does a large adsorbed molecule, far too high. This sort missed our check against the temperatures at which chlorosilanes and TiCl₄ begin to etch fluoride powders, which tests only an order. Over 17 cases, the energy of an atom's whole removal from one flat face in r²SCAN+rVV10 put 28 of 38 like pairs (74%) in the measured order, where the mark was 75% and chance gives 50%. Those cases rest on seven slabs, and no other ligand or sort of surface was tested. With two or more ligands on the atom, one search alone can miss a far lower form. "], "members": [{"member": "1", "note": "[surface] + SiCl₄ → [Hf with 1 Cl] + SiFCl₃. It starts from a rebuilt surface, 0.09 eV below the prepared one in r²SCAN+rVV10, in which the Hf atom has 6 F as neighbours. HSE06-D3(BJ), rev-vdW-DF2 and above all RPBE put the prepared surface below the rebuilt one, which shifts their values wherever only one side is rebuilt.", "r²SCAN+rVV10": -0.32, "rev-vdW-DF2": -0.23, "RPBE": -0.17, "ωB97M-V": -0.3}, {"member": "2", "note": "[Hf with 1 Cl] + SiCl₄ → [Hf with 2 Cl] + SiFCl₃. It starts from a rebuilt surface, 0.09 eV below the prepared one in r²SCAN+rVV10, in which the Hf atom has 6 F as neighbours. HSE06-D3(BJ), rev-vdW-DF2 and above all RPBE put the prepared surface below the rebuilt one, which shifts their values wherever only one side is rebuilt. With 2 Cl, 1 of the surface's own F has gone to a new site, and that state's energy includes this, on which the methods can differ much.", "r²SCAN+rVV10": -0.15, "RPBE": -0.2, "ωB97M-V": -0.17}, {"member": "3", "note": "[Hf with 2 Cl] + SiCl₄ → [Hf with 3 Cl] + SiFCl₃. It starts from a rebuilt surface, 0.09 eV below the prepared one in r²SCAN+rVV10, in which the Hf atom has 6 F as neighbours. HSE06-D3(BJ), rev-vdW-DF2 and above all RPBE put the prepared surface below the rebuilt one, which shifts their values wherever only one side is rebuilt. With 2 Cl, 1 of the surface's own F has gone to a new site, and that state's energy includes this, on which the methods can differ much.", "HSE06-D3(BJ)": -0.41, "rev-vdW-DF2": -0.33, "RPBE": -0.64, "ωB97M-V": -0.2}, {"member": "4", "note": "[Hf with 3 Cl] + SiCl₄ → [Hf with 4 Cl] + SiFCl₃. It starts from a rebuilt surface, 0.09 eV below the prepared one in r²SCAN+rVV10, in which the Hf atom has 6 F as neighbours. HSE06-D3(BJ), rev-vdW-DF2 and above all RPBE put the prepared surface below the rebuilt one, which shifts their values wherever only one side is rebuilt. With 4 Cl, the Hf atom has moved 2.0 Å from its place in the rebuilt surface. With 4 Cl, a ligand is mainly bonded to a neighbouring Hf atom.", "HSE06-D3(BJ)": -0.15, "rev-vdW-DF2": -0.14, "RPBE": -0.09, "ωB97M-V": -0.16}]}, {"quantity": "the energy of the whole removal from this site by that reagent, in eV", "methods_and_checks": ["A model of a step in thermal atomic layer etching. Materials and reagents are varied systematically, so this pair needn't be a known or workable etch. Each value is the energy of its equation's right side less the left, so a large positive one is a very unfavourable step. What isn't in square brackets is a gas. Each gas is the one written molecule, though some would condense or form dimers, as those of Al and Ga do strongly. Plane-wave PAW DFT, with no zero-point terms. Learned potentials proposed the structures, r²SCAN+rVV10 converged them, and any other method is a single point on those. RPBE has no dispersion term, so can put a state that dispersion binds, as it does a large adsorbed molecule, far too high. This sort missed our check against the temperatures at which chlorosilanes and TiCl₄ begin to etch fluoride powders, which tests only an order. Over 17 cases, the energy of an atom's whole removal from one flat face in r²SCAN+rVV10 put 28 of 38 like pairs (74%) in the measured order, where the mark was 75% and chance gives 50%. Those cases rest on seven slabs, and no other ligand or sort of surface was tested. With two or more ligands on the atom, one search alone can miss a far lower form. "], "members": [{"member": "1", "note": "[surface] + SiCl₄ → [vacancy] + HfF₃Cl + SiFCl₃. It starts from a rebuilt surface, 0.09 eV below the prepared one in r²SCAN+rVV10, in which the Hf atom has 6 F as neighbours. HSE06-D3(BJ), rev-vdW-DF2 and above all RPBE put the prepared surface below the rebuilt one, which shifts their values wherever only one side is rebuilt.", "r²SCAN+rVV10": 1.85, "HSE06-D3(BJ)": 1.29, "ωB97M-V": 1.92}, {"member": "2", "note": "[surface] + 2 SiCl₄ → [vacancy] + HfF₂Cl₂ + 2 SiFCl₃. It starts from a rebuilt surface, 0.09 eV below the prepared one in r²SCAN+rVV10, in which the Hf atom has 6 F as neighbours. HSE06-D3(BJ), rev-vdW-DF2 and above all RPBE put the prepared surface below the rebuilt one, which shifts their values wherever only one side is rebuilt.", "r²SCAN+rVV10": 1.49, "ωB97M-V": 1.59}, {"member": "3", "note": "[surface] + 3 SiCl₄ → [vacancy] + HfFCl₃ + 3 SiFCl₃. It starts from a rebuilt surface, 0.09 eV below the prepared one in r²SCAN+rVV10, in which the Hf atom has 6 F as neighbours. HSE06-D3(BJ), rev-vdW-DF2 and above all RPBE put the prepared surface below the rebuilt one, which shifts their values wherever only one side is rebuilt.", "r²SCAN+rVV10": 1.14, "ωB97M-V": 1.26}, {"member": "4", "note": "[surface] + 4 SiCl₄ → [vacancy] + HfCl₄ + 4 SiFCl₃. It starts from a rebuilt surface, 0.09 eV below the prepared one in r²SCAN+rVV10, in which the Hf atom has 6 F as neighbours. HSE06-D3(BJ), rev-vdW-DF2 and above all RPBE put the prepared surface below the rebuilt one, which shifts their values wherever only one side is rebuilt.", "r²SCAN+rVV10": 0.8, "ωB97M-V": 0.94}]}]}